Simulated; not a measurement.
{"formula": "BaIr2Ga2", "space_group": "Fddd", "property": "optical response and colour of a metal", "method": {"name": "r²SCAN", "program": "dft", "known_error": "In our tests on 21 metals, its reflectance near 633 nm missed the measured one by 4 percentage points in the median, but by 19 to 28 in copper, TiN and AuAl₂, and in an earlier test by 38 in VN."}, "notes": ["The spectrum is that of independent particles, without local fields or spin–orbit coupling. The free electrons' damping isn't calculated, but taken as 0.1 eV. The transitions between bands are smeared by 0.1 eV, and their lifetimes, which would smooth peaks and dips, are left out.", "A reflectance is a flat surface's at normal incidence, and the colour is that of its mirror reflection in daylight. They and ε are means over polarisations. The film is free-standing and has that mean ε, and the sunlight is AM1.5G. The sphere is far smaller than the wavelength, and a value for a range is a mean over photon energy."], "caution": "Some of these results are doubtful; see the notes after them.", "values": {"unscreened_plasma_energy_of_free_electrons_eV": null, "polarisation_of_plasmon_and_onset": "none, as they are those of the mean ε", "lowest_plasmon_eV": null, "interband_onset_eV": null, "reflectance_percent": {"450 nm": 48, "550 nm": 48, "633 nm": 47, "650 nm": 47}, "permittivity_at_633_nm": {"ε1": 5.1, "ε2": 17}, "interband_ε2": {"0.5 eV": 55, "0.75 eV": 37, "1 eV": 25, "1.25 eV": 20, "1.5 eV": 21, "2 eV": 17, "3 eV": 11, "5 eV": 5.0}, "colour_CIELAB": {"L*": 75, "a*": 0, "b*": 0, "C*": 0}, "sunlight_absorbed_by_an_opaque_piece_percent": 50, "daylight_through_a_10_nm_film_percent": 27, "width_of_hyperbolic_range_eV": 0.0, "absorption_of_a_small_sphere_in_water_um2_per_um3": {"400 to 700 nm": 16, "700 to 1350 nm": 5.4}, "mean_interband_ε2_from_800_to_2500_nm": 30}, "structure": {"origin_choice": 2, "cell": {"a": 6.054, "b": 10.616, "c": 13.436}, "sites": [["Ba", "8a", 0.125, 0.125, 0.125], ["Ir", "16g", 0.125, 0.125, 0.5048], ["Ga", "16f", 0.125, 0.4474, 0.125]], "relaxed_in": "r²SCAN", "starting_structure": "a calculated one from the Open Quantum Materials Database"}, "ground_state": {"method": "r²SCAN", "program": "dft", "energy_above_hull_meV_per_atom": 0, "magnetic_order": "none"}, "notes_on_the_results": {"notes": ["In this method it is a semimetal, whose few free carriers depend on how the Fermi level is smeared. Their plasma energy comes out about 0.9 eV (0.7 along a, 0.9 along b and 1.2 along c), which is too rough to count as a value, and the plasmon gets none either.", "Up to 8 eV, the mean ε₂ of the transitions between bands has local peaks of 57 at 0.6 eV and 6.5 at 5.7 eV. It is already over 1 at 0.3 eV, the lowest energy that is looked at, so no onset is given.", "At 633 nm, by axis, ε is 8.3 + 13i along a, 8.2 + 15i along b and −1.1 + 22i along c. Depending on the polarisation, it reflects 42% along a, 43% along b and 56% along c, a contrast of 14 points.", "Between 0.5 and 5 eV, a small sphere of it in water absorbs with its most prominent peak at 4.72 eV, where its cross-section for each volume is 59 μm² per μm³ and ε is −0.09 + 5.3i for the polarisation that absorbs most. The sphere's plasmon needs ε₁ near −3.5 and a small ε₂.", "From 1.75 eV to 4.74 eV, ε₁ is negative for one polarisation and positive for another, and that is the widest of several such stretches. But to count as hyperbolic it has to be larger in size than ε₂ in both, and no such range is 0.05 eV wide. Within that stretch it comes nearest at 3.48 eV, where ε is −0.23 + 7.9i along a, 2.9 + 10i along b and −3.1 + 7.5i along c.", "The remaining notes are on the crystal's structure and ground state.", "The ground state's bands, in r²SCAN, touch or overlap only slightly, and that functional can close a real gap."]}, "run_times": {"this_property": ["r²SCAN single point with independent-particle optics (10 atoms, 7×7×7 k-mesh, 162 bands, k·p interpolation between the k-points): 2.2 min on 4 vCPUs (AMD EPYC)."]}}